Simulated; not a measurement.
{"molecule": "W(CO)5(OH2)", "what": "How aquapentacarbonyltungsten ionises, takes up an electron and breaks into ions, in the gas", "formula": "C5H2O6W", "ligands": {"CO": "carbonyl", "OH2": "aqua"}, "about": "Each species is calculated as one molecule in vacuum, in its lowest form found. Molecules are chosen to fill series, and some have never been made.", "series": ["The ions of M(CO)5(OH2), in the gas", "The ions of W(CO)5L (L neutral), in the gas", "Ions by the loss of CO from M(CO)5(OH2), in the gas", "Ions by the loss of CO from W(CO)5L (L neutral), in the gas", "Ions by the loss of OH2 from M(CO)5(OH2), in the gas", "Ions by the loss of L from W(CO)5L (L neutral), in the gas"], "method": {"program": "PySCF 2.15.1, with density fitting. Our own code converges most of its orbitals, by direct minimisation, moves the atoms, and does some of its sums in a faster order.", "structures": "Relaxed in ωB97X-D3(BJ) and def2-TZVP (def2-SVP on C and H past 12 atoms), with core potentials beyond Kr, and with diffuse s and p functions for an anion. Differences of its forces gave the harmonic vibrations. Hirshfeld's charges and spins rest on spherical, spin-restricted Hartree–Fock atoms in their ground configurations, with fractional fillings.", "search": "A neutral's shapes, conformers and spins were searched with the learned potential OrbMol-v2, and then with DFT. Each ion was relaxed in its likely spins, first in def2-SVP, from the neutral's structure, from forms that the potential proposed and, with up to 8 atoms, from stretched and bent ones. It's the lowest form that any start reached, even if its bonds changed. Other isomers weren't searched for, and may lie lower.", "energies": "Differences of single points on those structures, with all electrons and scalar relativity (X2C), in x2c-TZVPPall with diffuse s, p and d functions (on H, x2c-TZVPall with a diffuse s). Each electronic state is the lowest found in ωB97X-D3(BJ), and the other methods start from it. Open shells are unrestricted, and so is a singlet where that was found to lower it. The main method is ωB97M-V, whose VV10 term is added after convergence, and B2GP-PLYP is a double hybrid. Each species has the spin that is lowest in ωB97M-V, unless all three other functionals put another lower. PBE0, and r²SCAN more so, tend to spread a hole or an extra electron too widely, which makes such ions too stable. An anion counts only if it holds its electron, in ωB97M-V and at its own structure, since the energy of one that doesn't depends on the basis.", "shared_terms": "Every method's value includes the same spin–orbit shift, from two-component X2C with Boettger's screening, in a split-valence basis, with 30% exact and 70% non-collinear Slater exchange, whose spin part is scaled where a transition metal's spin would otherwise change. In tests that scaling itself lowered a state by up to 0.14 eV (2% of an ionisation energy), and which states had it isn't recorded. The shift can also miss much of a degenerate level's lowering, which matters most in small radicals of heavy metals. Adiabatic values and thresholds are for 0 K, with the same unscaled zero-point energies. Vertical ones have none. An affinity is positive where the anion lies below the neutral.", "neutrals_whose_search_was_refined_in_PBE0-D3(BJ)_in_dft": ["W(CO)5(OH2)", "W(CO)4(OH2)", "CO", "W(CO)5", "H2O"]}, "checks_against_measurements": ["On 24 measured vertical ionisation energies of transition metals' compounds (d⁰ and d¹⁰ halides and oxides, metallocenes and two carbonyls), ωB97M-V is off by a mean of 0.22 eV (2.3%), which passes the limit of 5% that was set beforehand, as do its trends. It had no case like this one, so this counts as unchecked.", "On 23 measured adiabatic ionisation energies of transition metals' compounds (small oxides, carbonyls, Cp compounds and three monofluorides), ωB97M-V is off by a mean of 0.22 eV (2.9%), which passes the limit of 5% that was set beforehand, as do its trends. It had no case like this one, so this counts as unchecked.", "On 36 measured adiabatic electron affinities of transition metals' compounds (mostly oxides and carbonyls, with only two halides), ωB97M-V is off by a mean of 0.20 eV (9.8%), which passes the limit of 12% that was set beforehand, as do its trends. It had no case like this one, so this counts as unchecked.", "On 14 measured vertical detachment energies (two thirds of them of metal halides' closed-shell anions), ωB97M-V is off by a mean of 0.13 eV (2.7%), but that is too few to judge. It gave no value for 1 more. Its mean signed error is -2.0%, and its largest is 0.22 eV. Its differences between related molecules are 17% off, and 5 of the 5 that are clearly not zero have the right sign. The other methods' mean errors are PBE0-D3(BJ) 11.1% on 14, r²SCAN-D4 15.0% on 14, B2GP-PLYP-D3(BJ) 5.4% on 14, CCSD(T) 1.2% on 14.", "On 16 measured thresholds of dissociative ionisation (of halomethanes, three hydrides and three carbonyls), ωB97M-V is off by a mean of 0.25 eV (2.1%), which passes the limit of 3% that was set beforehand, as do its trends. It had no case like this one, so this counts as unchecked.", "Vertical affinities and the other thresholds have no check of their own."], "check_of_the_search": "120 of these molecules, of up to 25 atoms, were drawn at random and calculated again from other starts, with twice the search. Of 63 main-group ones, 59 kept their ionisation energies and adiabatic affinity within 0.05 eV (about 0.5% of an ionisation energy), and in 1 a value changed by over 0.2 eV or only one search found the ion. Of 57 with a transition metal, 54 kept their ionisation energies and adiabatic affinity within 0.05 eV (about 0.5% of an ionisation energy), and in none a value changed by over 0.2 eV or only one search found the ion.", "check_in_a_second_code": "Psi4 1.11 repeated ωB97M-V's single points for 56 small molecules drawn at random, from its own first guess and with no search for the electronic state. Of 99 adiabatic ionisation energies and affinities, 88 agree within 0.02 eV (about 0.2% of an ionisation energy, or 1% of an affinity), and 9 differ by over 0.1 eV. In 8 of those Psi4's total energies are the higher, as they would be if it stopped in a higher state. The median difference is 0.3 meV. ", "doubts": ["Some of these results are doubtful; see the notes after them."], "ionisation": {"vertical_ionisation_energy": {"eV": {"ωB97M-V": 7.49, "PBE0-D3(BJ)": 7.83, "r²SCAN-D4": 7.93, "B2GP-PLYP-D3(BJ)": 7.89}, "agreement": "They agree on its sign, and span 0.44 eV (6% of ωB97M-V's).", "of_which_eV": {"spin–orbit": -0.06}}, "adiabatic_ionisation_energy": {"eV": {"ωB97M-V": 7.18, "PBE0-D3(BJ)": 7.62, "r²SCAN-D4": 7.78, "B2GP-PLYP-D3(BJ)": 7.67}, "agreement": "They agree on its sign, and span 0.60 eV (8% of ωB97M-V's).", "of_which_eV": {"zero-point": -0.01, "spin–orbit": -0.01}}, "the_ion's_relaxation_from_the_neutral's_structure_in_ωB97M-V_eV": -0.35, "the_orbital_that_is_emptied_in_ωB97M-V": {"percent_on": {"W 5d": 62, "O 2p": 22, "C 2p": 13}, "rms_radius_Å": 1.9, "without_that_electron_it_is_a": "doublet"}}, "attachment": {"vertical_electron_affinity": {"eV": {"ωB97M-V": 0.83, "PBE0-D3(BJ)": 1.11, "r²SCAN-D4": 1.16, "B2GP-PLYP-D3(BJ)": 0.97}, "agreement": "They agree on its sign, and span 0.33 eV (40% of ωB97M-V's).", "of_which_eV": {"spin–orbit": 0.0}}, "adiabatic_electron_affinity": {"the_ion_is": "loosely held pieces", "eV": {"ωB97M-V": 1.45, "PBE0-D3(BJ)": 1.65, "r²SCAN-D4": 1.71, "B2GP-PLYP-D3(BJ)": 1.46}, "agreement": "They agree on its sign, and span 0.26 eV (18% of ωB97M-V's).", "of_which_eV": {"zero-point": 0.09, "spin–orbit": 0.0}}, "anion's_vertical_detachment_energy": {"the_ion_is": "loosely held pieces", "eV": {"ωB97M-V": 2.63, "PBE0-D3(BJ)": 2.77, "r²SCAN-D4": 2.76, "B2GP-PLYP-D3(BJ)": 2.6}, "agreement": "They agree on its sign, and span 0.17 eV (6% of ωB97M-V's).", "of_which_eV": {"spin–orbit": -0.01}}, "the_ion's_relaxation_from_the_neutral's_structure_in_ωB97M-V_eV": -0.53, "the_extra_electron's_orbital_in_the_relaxed_anion_in_ωB97M-V": {"percent_on": {"C 2p": 42, "O 2p": 21, "W 5d": 19, "W 6s": 4, "beyond the free atoms' filled and partly filled shells": 7}, "rms_radius_Å": 2.2, "without_that_electron_it_is_a": "singlet"}, "notes": ["W(CO)5(OH2)⁻ has 1 stretched or broken W–O bond (3.54 Å). Without the long bond, its pieces are C5O5W (Hirshfeld charge -0.93) and OH2 (Hirshfeld charge -0.07).", "A spectrum is unlikely to show the adiabatic value, since that form is so unlike the neutral, and a barrier may lie between them."]}, "breaking": {"a_threshold_is": "The least energy that an electron has to bring, for two parts at rest in their lowest forms. An ion can appear later than that, since no barrier or rate of breaking is calculated, and attachment happens only at the molecule's resonances, which aren't calculated either. A negative threshold means that the step gives out energy. To break a bond into neutrals or an ion pair, an electron usually has to excite the molecule first, which can take several eV more than the energy given. Only the breaks that are listed were calculated, and another, such as one within a ligand or the loss of H2 or HX, may need less.", "breaks": [{"parts": [{"species": "W(CO)4(OH2)", "name": "aquatetracarbonyltungsten", "spins": {"W(CO)4(OH2)": "singlet", "W(CO)4(OH2)⁺": "doublet", "W(CO)4(OH2)⁻": "doublet"}, "in_ωB97M-V_eV": {"adiabatic ionisation energy": 7.13, "adiabatic electron affinity": 1.19}}, {"species": "CO", "name": "carbon monoxide", "spins": {"CO": "singlet", "CO⁺": "doublet"}, "in_ωB97M-V_eV": {"adiabatic ionisation energy": 14.21}, "notes": ["No form of CO⁻ was found that holds its electron and lies less than 1 eV above CO, in ωB97X-D3(BJ) and without zero-point energy."]}], "thresholds": [{"bond dissociation energy at 0 K": "W(CO)5(OH2) → W(CO)4(OH2) + CO", "eV": {"ωB97M-V": 1.57, "PBE0-D3(BJ)": 1.78, "r²SCAN-D4": 1.86, "B2GP-PLYP-D3(BJ)": 1.75}, "agreement": "They agree on its sign, and span 0.29 eV (18% of ωB97M-V's).", "of_which_eV": {"zero-point": -0.06, "spin–orbit": -0.01}}, {"dissociative ionisation": "e⁻ + W(CO)5(OH2) → W(CO)4(OH2)⁺ + CO + 2 e⁻", "eV": {"ωB97M-V": 8.7, "PBE0-D3(BJ)": 9.26, "r²SCAN-D4": 9.46, "B2GP-PLYP-D3(BJ)": 9.33}, "agreement": "They agree on its sign, and span 0.76 eV (9% of ωB97M-V's).", "of_which_eV": {"zero-point": -0.06, "spin–orbit": -0.02}, "dissociation_energy_of_W(CO)5(OH2)⁺_into_these_in_ωB97M-V_eV": 1.52}, {"dissociative ionisation": "e⁻ + W(CO)5(OH2) → W(CO)4(OH2) + CO⁺ + 2 e⁻", "eV": {"ωB97M-V": 15.78, "PBE0-D3(BJ)": 15.76, "r²SCAN-D4": 15.69, "B2GP-PLYP-D3(BJ)": 15.77}, "agreement": "They agree on its sign, and span 0.09 eV (1% of ωB97M-V's).", "of_which_eV": {"zero-point": -0.05, "spin–orbit": -0.01}, "dissociation_energy_of_W(CO)5(OH2)⁺_into_these_in_ωB97M-V_eV": 8.6}, {"dissociative attachment": "e⁻ + W(CO)5(OH2) → W(CO)4(OH2)⁻ + CO", "eV": {"ωB97M-V": 0.38, "PBE0-D3(BJ)": 0.41, "r²SCAN-D4": 0.35, "B2GP-PLYP-D3(BJ)": 0.51}, "agreement": "They agree on its sign, and span 0.16 eV (42% of ωB97M-V's).", "of_which_eV": {"zero-point": -0.11, "spin–orbit": -0.02}, "dissociation_energy_of_W(CO)5(OH2)⁻_into_these_in_ωB97M-V_eV": 1.83}, {"ion pair": "e⁻ + W(CO)5(OH2) → W(CO)4(OH2)⁻ + CO⁺ + e⁻", "eV": {"ωB97M-V": 14.59, "PBE0-D3(BJ)": 14.39, "r²SCAN-D4": 14.19, "B2GP-PLYP-D3(BJ)": 14.53}, "agreement": "They agree on its sign, and span 0.40 eV (3% of ωB97M-V's).", "of_which_eV": {"zero-point": -0.11, "spin–orbit": -0.02}}]}, {"parts": [{"species": "W(CO)5", "name": "pentacarbonyltungsten", "spins": {"W(CO)5": "singlet", "W(CO)5⁺": "doublet", "W(CO)5⁻": "doublet"}, "in_ωB97M-V_eV": {"adiabatic ionisation energy": 7.9, "adiabatic electron affinity": 2.07}}, {"species": "H2O", "name": "water", "spins": {"H2O": "singlet", "H2O⁺": "doublet"}, "in_ωB97M-V_eV": {"adiabatic ionisation energy": 12.48}, "notes": ["No form of H2O⁻ was found that holds its electron and lies less than 1 eV above H2O, in ωB97X-D3(BJ) and without zero-point energy."]}], "thresholds": [{"bond dissociation energy at 0 K": "W(CO)5(OH2) → W(CO)5 + H2O", "eV": {"ωB97M-V": 0.9, "PBE0-D3(BJ)": 0.89, "r²SCAN-D4": 0.96, "B2GP-PLYP-D3(BJ)": 0.97}, "agreement": "They agree on its sign, and span 0.08 eV (9% of ωB97M-V's).", "of_which_eV": {"zero-point": -0.08, "spin–orbit": -0.01}}, {"dissociative ionisation": "e⁻ + W(CO)5(OH2) → W(CO)5⁺ + H2O + 2 e⁻", "eV": {"ωB97M-V": 8.8, "PBE0-D3(BJ)": 9.24, "r²SCAN-D4": 9.48, "B2GP-PLYP-D3(BJ)": 9.36}, "agreement": "They agree on its sign, and span 0.68 eV (8% of ωB97M-V's).", "of_which_eV": {"zero-point": -0.11, "spin–orbit": -0.05}, "dissociation_energy_of_W(CO)5(OH2)⁺_into_these_in_ωB97M-V_eV": 1.62}, {"dissociative ionisation": "e⁻ + W(CO)5(OH2) → W(CO)5 + H2O⁺ + 2 e⁻", "eV": {"ωB97M-V": 13.37, "PBE0-D3(BJ)": 13.29, "r²SCAN-D4": 13.32, "B2GP-PLYP-D3(BJ)": 13.44}, "agreement": "They agree on its sign, and span 0.15 eV (1% of ωB97M-V's).", "of_which_eV": {"zero-point": -0.15, "spin–orbit": -0.01}, "dissociation_energy_of_W(CO)5(OH2)⁺_into_these_in_ωB97M-V_eV": 6.19}, {"dissociative attachment": "e⁻ + W(CO)5(OH2) → W(CO)5⁻ + H2O", "eV": {"ωB97M-V": -1.18, "PBE0-D3(BJ)": -1.37, "r²SCAN-D4": -1.43, "B2GP-PLYP-D3(BJ)": -1.19}, "agreement": "They agree on its sign, and span 0.25 eV (21% of ωB97M-V's).", "of_which_eV": {"zero-point": -0.11, "spin–orbit": 0.0}, "dissociation_energy_of_W(CO)5(OH2)⁻_into_these_in_ωB97M-V_eV": 0.27}, {"ion pair": "e⁻ + W(CO)5(OH2) → W(CO)5⁻ + H2O⁺ + e⁻", "eV": {"ωB97M-V": 11.3, "PBE0-D3(BJ)": 11.04, "r²SCAN-D4": 10.93, "B2GP-PLYP-D3(BJ)": 11.29}, "agreement": "They agree on its sign, and span 0.37 eV (3% of ωB97M-V's).", "of_which_eV": {"zero-point": -0.19, "spin–orbit": 0.0}}]}], "notes": ["In ωB97M-V the lowest dissociative ionisation here is e⁻ + W(CO)5(OH2) → W(CO)4(OH2)⁺ + CO + 2 e⁻, at 8.70 eV. Another is lower in PBE0-D3(BJ).", "In ωB97M-V the lowest dissociative attachment here is e⁻ + W(CO)5(OH2) → W(CO)5⁻ + H2O, at -1.18 eV. It's the lowest in the other methods too."]}, "structures": [{"species": "W(CO)5(OH2)", "spin": "singlet", "in_ωB97X-D3(BJ)": {"parts": [{"part": "W", "count": 1, "Hirshfeld_charge_e": 0.03}, {"part": "CO", "count": 2, "distances_Å": {"W–C": 2.063}, "Hirshfeld_charge_e": -0.02}, {"part": "CO", "count": 1, "distances_Å": {"W–C": 1.968}, "Hirshfeld_charge_e": -0.12}, {"part": "CO", "count": 2, "distances_Å": {"W–C": 2.051}, "Hirshfeld_charge_e": -0.05}, {"part": "OH2", "count": 1, "distances_Å": {"W–O": 2.358}, "Hirshfeld_charge_e": 0.23}], "angles_degrees": {"C–W–C": [88, 89, 90, 177, 178], "C–W–O": [90, 93, 178]}, "zero_point_energy_eV": 1.795, "atoms_Å": "W 0.000 0.000 0.000; C 0.211 1.950 -0.641; O 0.363 3.009 -1.045; C 1.089 -0.576 -1.534; O 1.729 -0.913 -2.434; C 1.726 0.163 1.096; O 2.719 0.231 1.664; C -1.692 -0.198 -1.168; O -2.595 -0.325 -1.858; C -0.147 -1.968 0.561; O -0.189 -3.081 0.829; O -1.341 0.726 1.800; H -1.750 0.004 2.293; H -0.859 1.252 2.450"}}, {"species": "W(CO)5(OH2)⁺", "spin": "doublet", "⟨S²⟩_in_ωB97M-V": 0.75, "spins_relaxed": ["doublet", "quartet"], "starts_relaxed": {"by the learned potential": 28, "by DFT": 3}, "in_ωB97X-D3(BJ)": {"parts": [{"part": "W", "count": 1, "Hirshfeld_charge_e": 0.18, "Hirshfeld_spin": 0.63}, {"part": "CO", "count": 4, "distances_Å": {"W–C": 2.102}, "Hirshfeld_charge_e": 0.11, "Hirshfeld_spin": 0.05}, {"part": "CO", "count": 1, "distances_Å": {"W–C": 2.039}, "Hirshfeld_charge_e": 0.08, "Hirshfeld_spin": 0.15}, {"part": "OH2", "count": 1, "distances_Å": {"W–O": 2.23}, "Hirshfeld_charge_e": 0.31, "Hirshfeld_spin": 0.04}], "angles_degrees": {"C–W–C": [85, 89, 90, 95, 179], "C–W–O": [90, 91, 180]}, "zero_point_energy_eV": 1.781, "atoms_Å": "W 0.000 0.000 0.000; C 0.266 2.011 -0.551; O 0.441 3.084 -0.864; C 1.093 -0.570 -1.624; O 1.701 -0.884 -2.531; C 1.783 0.264 1.079; O 2.762 0.411 1.627; C -1.761 -0.276 -1.111; O -2.692 -0.450 -1.730; C -0.246 -2.020 0.523; O -0.375 -3.118 0.767; O -1.194 0.625 1.776; H -2.014 0.215 2.085; H -0.983 1.354 2.376"}}, {"species": "W(CO)5(OH2)⁻", "spin": "doublet", "⟨S²⟩_in_ωB97M-V": 0.77, "spins_relaxed": ["doublet", "quartet"], "starts_relaxed": {"by the learned potential": 20, "by DFT": 3}, "in_ωB97X-D3(BJ)": {"parts": [{"part": "W", "count": 1, "Hirshfeld_charge_e": -0.05, "Hirshfeld_spin": 0.31}, {"part": "CO", "count": 4, "distances_Å": {"W–C": 2.04}, "Hirshfeld_charge_e": -0.17, "Hirshfeld_spin": 0.16}, {"part": "CO", "count": 1, "distances_Å": {"W–C": 1.951}, "Hirshfeld_charge_e": -0.21, "Hirshfeld_spin": -0.06}, {"part": "OH2", "count": 1, "distances_Å": {"W–O": 3.545}, "Hirshfeld_charge_e": -0.07, "Hirshfeld_spin": 0.11}], "angles_degrees": {"C–W–C": [90, 94, 95, 171], "C–W–O": [85, 86, 180]}, "zero_point_energy_eV": 1.703, "atoms_Å": "W 0.000 0.000 0.000; C -1.219 0.266 -1.614; O -1.913 0.419 -2.530; C 0.977 -0.428 1.739; O 1.532 -0.671 2.727; C 0.588 -1.801 -0.758; O 0.925 -2.823 -1.186; C -0.828 1.641 0.887; O -1.299 2.571 1.391; C 1.495 0.984 -0.776; O 2.387 1.571 -1.243; O -2.732 -1.767 1.407; H -1.783 -1.964 1.445; H -2.728 -0.950 0.882"}}], "notes_on_the_results": {"doubts": ["ωB97M-V lies 0.56 eV outside the other functionals' range for e⁻ + W(CO)5(OH2) → W(CO)4(OH2)⁺ + CO + 2 e⁻ (and over 0.3 eV for the vertical ionisation energy, the adiabatic ionisation energy and 1 more threshold), so the main value is unsure. In smaller compounds of transition metals where it did so, CCSD(T) usually lay towards the others."]}, "run_times": ["ωB97X-D3(BJ) relaxations of a neutral species, with its vibrations, and its single points in four functionals and with spin–orbit coupling, and its ions at that structure, its Hartree–Fock orbitals and its dipole in small fields, in PySCF, 2 runs (11 to 14 atoms): 1,360 to 2,077 s each on 16 vCPUs (AMD EPYC).", "search over the ions' shapes, conformers and spins, with the learned potential OrbMol-v2, 4 runs (3 to 14 atoms): 15 to 84 s each on 4 vCPUs (AMD EPYC).", "ωB97X-D3(BJ) relaxations of a cation, with its vibrations, and its single points in four functionals and with spin–orbit coupling, in PySCF, 2 runs (11 to 14 atoms): 1,110 to 1,830 s each on 16 vCPUs (AMD EPYC).", "ωB97X-D3(BJ) relaxations of an anion, with its vibrations, and its single points in four functionals and with spin–orbit coupling, in PySCF, 2 runs (11 to 14 atoms): 1,757 to 2,564 s each on 16 vCPUs (AMD EPYC).", "ωB97X-D3(BJ) relaxations of a neutral species, with its vibrations, and its single points in four functionals and with spin–orbit coupling, and its ions at that structure, its Hartree–Fock orbitals and its dipole in small fields, in PySCF (12 atoms): 2,085 s on 8 vCPUs (AMD EPYC).", "ωB97X-D3(BJ) relaxations of a cation, with its vibrations, and its single points in four functionals and with spin–orbit coupling, in PySCF (12 atoms): 3,215 s on 8 vCPUs (AMD EPYC).", "ωB97X-D3(BJ) relaxations of an anion, with its vibrations, and its single points in four functionals and with spin–orbit coupling, in PySCF (12 atoms): 3,618 s on 8 vCPUs (Intel Xeon).", "ωB97X-D3(BJ) relaxations of a neutral species, with its vibrations, and its single points in four functionals and with spin–orbit coupling, and its ions at that structure, its Hartree–Fock orbitals and its dipole in small fields, in PySCF, 2 runs (2 to 3 atoms): 21 to 22 s each on 4 vCPUs (AMD EPYC).", "ωB97X-D3(BJ) relaxations of a cation, with its vibrations, and its single points in four functionals and with spin–orbit coupling, in PySCF, 2 runs (2 to 3 atoms): 21 to 26 s each on 4 vCPUs (AMD EPYC).", "ωB97X-D3(BJ) relaxations of an anion, in PySCF, 2 runs (2 to 3 atoms): 13 to 14 s each on 4 vCPUs (AMD EPYC)."]}